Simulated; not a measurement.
{"formula": "Tl2CeDySe4", "space_group": "P2/m", "property": "relaxed structure and formation energy", "method": {"name": "r²SCAN+rVV10", "program": "our DFT code"}, "notes": ["A learned potential took the relaxation's first steps, and DFT finished it. No distortion of lower symmetry was looked for, except any that an order of spins or orbitals brings, so the crystal may be unstable against one.", "The hull is built from a list of measured and predicted phases of these elements, in the same method. Most of those were relaxed by a learned potential and then loosely by DFT, which in a few left the potential's cell as it was.", "A label such as Tl1 counts that element's sites, in the structure's order.", "Our list of phases has no other structure of this formula, so none was compared.", "Dy is calculated as trivalent, with its 4f electrons held in the core, so their moment and levels are left out. Its PAW file is pslibrary's, regenerated with an added f projector that was set by agreement with VASP.", "Holding 4f in the core leaves false steps in formation energy from one lanthanide to the next. The energy above the hull mostly cancels these steps. r²SCAN leaves the 4f electron of trivalent Ce at the Fermi level, which can make an insulator a metal. A partly filled 4f shell has several states in r²SCAN, and a calculation can end in one that is up to 0.1 eV per atom above the lowest. A frozen 4f shell overstates the lanthanides' contraction. In our r²SCAN tests against measured cells, insulators' volumes were typically 2% too large with Pr or Nd and 1 to 2% too small with Dy to Tm, against 0.5% too large with Y, La or Lu.", "r²SCAN+rVV10 can choose the wrong magnetic order, or give one to a crystal that really has none.", "The moment on Ce is the spin alone, without the orbital moment, which opposes the spin and is usually larger."], "caution": "Some of these results are doubtful; see the notes after them.", "structure": {"cell": {"a": 7.335, "b": 4.226, "c": 8.036, "beta": 107.6}, "sites": [["Tl", "1a", 0, 0, 0], ["Tl", "1e", 0.5, 0.5, 0], ["Ce", "1f", 0, 0.5, 0.5], ["Dy", "1g", 0.5, 0, 0.5], ["Se", "2m", 0.2467, 0, 0.7112], ["Se", "2n", 0.2733, 0.5, 0.2928]], "relaxed_in": "r²SCAN+rVV10", "before_relaxation": {"source": "a calculated one from the Alexandria database", "space_group": "P2/m", "cell": {"a": 7.396, "b": 4.268, "c": 8.129, "beta": 107.54}, "sites": [["Tl", "1a", 0, 0, 0], ["Tl", "1e", 0.5, 0.5, 0], ["Ce", "1f", 0, 0.5, 0.5], ["Dy", "1g", 0.5, 0, 0.5], ["Se", "2m", 0.2434, 0, 0.7079], ["Se", "2n", 0.2726, 0.5, 0.2952]]}}, "values": {"formation_energy_eV_per_atom": -1.587, "energy_above_hull_meV_per_atom": 5, "band_gap_eV": 0.98, "gap_is_direct": true, "least_direct_gap_eV": 0.98, "density_g_per_cm3": 7.18, "volume_Å3_per_atom": 29.68, "magnetic_order_without_the_4f_moments_of_Dy": "antiferromagnetic", "kind_of_order_is_decided_in_this_method": false, "net_moment_without_the_4f_moments_of_Dy_μB_per_formula_unit": 0.0, "dimensions_of_bonding": 3, "is_polar": false, "nearest_neighbours_Å": {"Dy–Se": 2.87, "Ce–Se": 2.96, "Tl–Se": 3.27}, "neighbours": {"Tl1": "6 Se (4 at 3.34 and 2 at 3.35 Å) [TlSe₆ octahedron, angles 78 to 102°]", "Tl2": "6 Se at 3.27 Å [TlSe₆ octahedron, angles 78 to 102°]", "Ce": "6 Se (4 at 2.96 and 2 at 2.97 Å) [CeSe₆ octahedron, angles 86 to 94°]", "Dy": "6 Se (2 at 2.87 and 4 at 2.89 Å) [DySe₆ octahedron, angles 86 to 94°]", "Se1": "1 Dy at 2.87 Å, 2 Ce at 2.96 Å and 3 Tl (2 at 3.27 and 1 at 3.35 Å)", "Se2": "2 Dy at 2.89 Å, 1 Ce at 2.97 Å and 3 Tl (1 at 3.27 and 2 at 3.34 Å)"}, "lowest_mixture_of_other_formulas": [{"formula": "TlCeSe2", "space_group": "R-3m", "share_of_atoms": 0.5, "formation_energy_eV_per_atom": -1.577, "structure_is_by_analogy": true}, {"formula": "TlDySe2", "space_group": "R-3m", "share_of_atoms": 0.5, "formation_energy_eV_per_atom": -1.608, "structure_is_from": "the Materials Project"}], "energy_above_that_mixture_meV_per_atom": 5}, "notes_on_the_results": {"notes": ["Through its 6 Se, Tl1 shares edges with 6 Tl, 4 Ce and 2 Dy, and corners with 6 Dy. Through its 6 Se, Tl2 shares edges with 6 Tl, 2 Ce and 4 Dy, and corners with 6 Ce. Through its 6 Se, Ce shares edges with 6 Tl, 2 Ce and 4 Dy, and corners with 6 Tl. Through its 6 Se, Dy shares edges with 6 Tl, 4 Ce and 2 Dy, and corners with 6 Tl.", "The formation energy is relative to hcp Tl, fcc Ce, hcp Dy (taken without spin, though weak 5d moments would lower that metal by about 20 meV per atom in r²SCAN with 4f frozen) and trigonal Se.", "The magnetic order is undecided, since the lowest states are too close to rank with confidence.", "The gap depends on the order: in r²SCAN+rVV10 and on the same k-points, another state, with a net moment of 1.0 μB per formula unit, has a gap that is 0.10 eV narrower.", "Its gap is called direct or indirect in the zone of the magnetic cell, which is twice as large as the crystal's primitive cell and folds its bands. The calculation leaves out spin–orbit coupling, which may narrow or close its gap. In our tests on 202 insulators with thallium, it took 0.15 eV off the gap in the median, and up to 1.0.", "Its bands and formation energy have no values with spin–orbit coupling, since VASP, which has to add it for this crystal, doesn't find our DFT code's gap, or its lack of one.", "Beside the open 4f shell of trivalent Ce, the gap in r²SCAN+rVV10 usually opens at the 4f levels, and one of this size was typically a third of HSE06's in our tests."], "on_the_method": {"known_error": "On compounds with a large volume per atom in our tests, it missed measured formation enthalpies by 0.06 eV per atom and volumes by 1.7% on average. Its competing phases and elements may have used any of our builds. Put on one zero, their energies agreed within 0.13 meV per atom in nine of ten, but about one magnetic run in fifty ended in another state."}}, "run_times": {"relaxation_and_ground_state": ["The learned potential PET-OMat, first guess at the structure, which DFT may not use (8 atoms): 10 s on 4 vCPUs (AMD EPYC).", "Our DFT code, r²SCAN+rVV10 single point, 4 runs (8 atoms, spin-polarised): from 46 s (96 k-points, light settings) to 79 s (80 k-points, light settings) on 4 vCPUs (AMD EPYC), summing to 3.8 min.", "Our DFT code, r²SCAN+rVV10 single point, 8 runs (spin-polarised): from 18 s (16 atoms, 40 k-points, light settings) to 62 s (16 atoms, 48 k-points, light settings) on 16 vCPUs, summing to 4.2 min.", "Our DFT code, r²SCAN+rVV10 relaxation, 4 runs (spin-polarised): from 54 s to 4.2 min (both of those: 8 atoms, 168 k-points, 2 steps) on 16 vCPUs, summing to 7.4 min.", "Our DFT code, r²SCAN+rVV10 single point (8 atoms, 80 k-points, light settings): 8 s on 4 vCPUs (AMD EPYC).", "Our DFT code, r²SCAN+rVV10 relaxation, with its SCF unconverged (8 atoms, 168 k-points, spin-polarised): 93 s on 16 vCPUs (AMD EPYC).", "Our DFT code, r²SCAN+rVV10 single point with band energies, 2 runs (16 atoms, 84 k-points, spin-polarised): 77 s (bands at 110 k-points) and 91 s (bands at 40 k-points) on 16 vCPUs."]}}